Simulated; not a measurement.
{"fragment": "SiI2OC(CH3)(CHC(CH3)(O))", "formula": "SiC5H7O2I2", "face": "ScSi(010)", "about": "Part of a network of reactions for the thermal atomic layer deposition of ScSi on itself. The slab was cut from the crystal at rev-vdW-DF2's lattice (a = 3.975, b = 9.870, c = 3.658 Å), and is 7.6 Å thick, with its lowest 50% of atoms held and Sc and Si outermost. In rev-vdW-DF2 it had the lowest surface energy of 26 endings of 9 low-index faces that aren't polar, each in its smallest cell, at chemical potentials midway between those of the film's equilibria with its two neighbouring solids. In rev-vdW-DF2's tests of this slab with Cl, CO and an adatom, a finer k-mesh than the energies' moved an energy of adsorption by up to 0.01 eV (0.6%), a wider cell (where the site was the same) by 0.007 eV (0.3%), and more held layers by 0.02 eV (1.1%), where the percentages are of those energies' mean size. Its low work function can bring the program's warning of density in the vacuum, but 7.5 Å more vacuum moved the energies of HN(CH₃)₂, CH₃ and Br by at most 0.001 eV (0.1% of their binding).", "method": "Plane-wave PAW DFT. rev-vdW-DF2 made the structures and vibrations, from starts that learned potentials proposed, and r²SCAN+rVV10, optB88-vdW and RPBE are single points on those structures. optB88-vdW is close kin to rev-vdW-DF2, so their agreement shows little, and RPBE has no dispersion, so it binds large fragments too weakly. A star marks what is adsorbed. Each fragment is alone in its cell on a clean face, where a film that grows is crowded and rough. Energies are electronic, with no zero-point energy unless they say so. The slab is Sc44Si44, with its lowest 44 atoms held, in a cell of 1.60 nm² by 25 Å, with a dipole correction. Its k-mesh is 2×2 shifted for structures and 2×2 shifted for energies, which are extrapolated from a Gaussian smearing of 0.2 eV. Each energy had a search for lower electronic states. rev-vdW-DF2's also tested for a magnet, and the other methods have spin only where it found one. Free molecules and solids were relaxed in rev-vdW-DF2 too, in cells and meshes of their own, and each method has one cutoff for them and the slab. Atoms count as bonded within 1.22 times the sum of their covalent radii plus 0.1 Å, and hollows of different stacking aren't told apart. Wavenumbers are with the slab held still, so by the reduced mass the stretch of a bond to one of its atoms is too low, by up to about half where that atom is much the lighter.", "search": "The learned potential PET-MAD relaxed 112 starts, which were made by docking it at random sites. It then tried 96 changes to the lowest. Another learned potential relaxed 144 more starts. DFT relaxed 4 of the proposed structures.", "known_errors": ["Against 9 binding energies of H, O and small molecules on Ru, Rh and Ir, derived from measurements, the mean absolute error was 0.33 eV (29% of the mean size) in rev-vdW-DF2, 0.49 (43%) in r²SCAN+rVV10, 0.33 (29%) in optB88-vdW and 0.29 (25%) in RPBE. In rev-vdW-DF2, all of them were too strong. RPBE's error is mostly that of NH₃ and two alkanes, which it binds too weakly or not at all. In rev-vdW-DF2, 7 differences between them of over 0.2 eV (0.61 on average) were 25% off, and 100% had the right sign. So rev-vdW-DF2 missed our pass mark (0.2 eV and 25%, with differences under 50% off and 85% right in sign). Trends between faces are barely tested. No measured case had a halogen, a precursor or a large ligand, or was on Mo or a compound.", "A random 75 early fragments were searched again, about three times as hard and from another seed. In rev-vdW-DF2 that found a state over 0.1 eV lower (3% of a mean formation energy) in 6 of them, by at most 0.8 eV. The larger ones among them had had about 50 to 65 starts on PET-MAD, where later ones have 112."], "first_starts_that_became_something_else_on_PET-MAD": {"SiOC(CH3)(CHC(CH3)(O))* + 2 I*": 53, "acac* + 2 I* + Si*": 6, "SiIOC(CH3)(CHC(CH3)(O))* + I*": 6, "cyclo[C(CH3)CHC(CH3)OSiIO]* + I*": 5, "others": 19}, "formation_energy_eV": {"reaction": "5 CH4(g) + 2 H2O(g) + SiH4(g) + 2 HI(g) → SiI2OC(CH3)(CHC(CH3)(O))* + 11.5 H2(g)", "rev-vdW-DF2": -0.99, "r²SCAN+rVV10": -0.38, "optB88-vdW": -1.49, "RPBE": 2.4, "range": "3.89 eV, 296% of their mean size (1.11 eV without RPBE)", "signs": "differ, but only by RPBE's"}, "in_rev-vdW-DF2": {"bonded": "C to 1 Sc (×4); O to 1 Sc (×2); I to 1 Sc (×2)", "bonds_to_the_slab_Å": {"C1–Sc(s)": [2.75], "C5–Sc(s)": [2.64], "O6–Sc(s)": [2.02], "C9–Sc(s)": [2.33], "C10–Sc(s)": [2.7], "O14–Sc(s)": [2.16], "I16–Sc(s)": [2.96], "I17–Sc(s)": [2.97]}, "own_bonds_Å": {"C1–C5": 1.51, "C5–O6": 1.34, "C5–C7": 1.39, "C7–C9": 1.47, "C9–C10": 1.51, "C9–O14": 1.48, "O14–Si15": 1.71, "Si15–I16": 2.79, "Si15–I17": 2.78}, "bader_charge_e": -2.11, "bader_charges_e": {"C1": -0.05, "C5": 0.52, "O6": -1.21, "C7": -0.12, "C9": 0.1, "C10": -0.04, "O14": -1.36, "Si15": 1.14, "I16": -0.56, "I17": -0.55}, "work_function_eV": {"clean": 2.94, "with_it": 3.48}, "d_band_centre_of_the_bonded_atoms_when_clean_eV": 1.38, "largest_move_of_a_slab_atom_Å": 0.29, "wavenumbers_cm-1": "17 30 41 62 77 80 92 101 129 148 177 199 211 215 233 240 251 300 310 347 385 409 451 543 563 648 739 768 875 927 982 995 1010 1050 1150 1213 1309 1328 1361 1373 1435 1458 1469 1515 2644 2802 2867 2895 2952 3018 3042", "poses_and_their_eV_above_it_on_the_structures_mesh": [["C to 1 Sc (×4); O to 1 Sc (×2); I to 1 Sc (×2)", 0.0], ["O to 1 Sc (×2); C to 1 Sc; C to 2 Sc; I to 2 Sc; I to 1 Sc", 0.01], ["C to 1 Sc (×2); O to 1 Sc (×2); C to 2 Sc; I to 1 Sc (×2)", 0.05], ["C to 1 Sc (×2); O to 2 Sc; C to 2 Sc; O to 1 Sc; I to 2 Sc; I to 1 Sc", 0.12]], "structure_Å": "C1 0.00 0.00 2.82; H2 0.76 -0.11 3.61; H3 -0.96 -0.36 3.21; H4 0.37 -0.71 2.03; C5 -0.06 1.44 2.35; O6 1.11 1.98 2.00; C7 -1.29 2.09 2.37; H8 -2.14 1.48 2.70; C9 -1.61 3.49 2.08; C10 -0.74 4.58 2.65; H11 0.31 4.41 2.35; H12 -1.09 5.60 2.35; H13 -0.70 4.60 3.76; O14 -3.06 3.73 2.26; Si15 -3.98 3.69 3.70; I16 -5.67 1.56 3.03; I17 -5.72 5.72 2.95; Sc(s) -0.71 0.11 0.16; Sc(s) 2.10 2.15 0.25; Sc(s) -2.92 3.27 0.16; Sc(s) -0.19 5.26 0.10; Sc(s) -6.01 1.11 0.13; Sc(s) -5.40 6.44 0.10"}, "run_times": ["a search for a fragment's poses with the learned potential PET-MAD (105 atoms): 1,297 s on 16 vCPUs (Intel Xeon).", "relaxations with a learned potential, and not DFT (105 atoms): 36 s on one shared H100.", "rev-vdW-DF2 relaxation of a slab, 5 runs (88 to 105 atoms): 95 to 562 s each on 16 vCPUs (AMD EPYC, Intel Xeon).", "rev-vdW-DF2 single point on a slab, with a search for lower electronic states, 4 runs (88 to 105 atoms): 84 to 288 s each on 16 vCPUs (AMD EPYC, Intel Xeon).", "r²SCAN+rVV10 single point on a slab, with a search for lower electronic states, 2 runs (88 to 105 atoms): 126 to 270 s each on 16 vCPUs (AMD EPYC, Intel Xeon).", "optB88-vdW single point on a slab, with a search for lower electronic states, 2 runs (88 to 105 atoms): 48 to 132 s each on 16 vCPUs (Intel Xeon).", "RPBE single point on a slab, with a search for lower electronic states, 2 runs (88 to 105 atoms): 39 to 42 s each on 16 vCPUs (AMD EPYC, Intel Xeon).", "rev-vdW-DF2 force constants of an adsorbate by finite differences in the DFT code, 3 runs (105 atoms): 836 to 1,184 s each on 16 vCPUs (AMD EPYC, Intel Xeon)."]}